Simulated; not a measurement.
{"formula": "KTbS2", "space_group": "R-3m", "property": "point defect", "of": {"defect": "S vacancy"}, "method": {"name": "DD-RSH-CAM supercell at one k-point, with the atoms held where r²SCAN+rVV10 left them after a search in PBEsol, and corrected for its size", "program": "VASP 6.6.1, with our DFT code for the band gap and the permittivities, and pydefect 0.10.1 for the correction", "known_error": "Seven anion vacancies' levels were 0.2 eV from measured ones on average."}, "notes": ["Charges from +2 to 0 were calculated, in a supercell of 48 atoms whose images lie 11.1 Å apart. There, at one mean-value k-point, away from Γ, VASP relaxed six defect structures with PBEsol, and then, with r²SCAN+rVV10, the best at each charge that the defect held. A relaxation stops, often at its first step in the second functional, once it is predicted to gain under 4 meV more in the first or 8 meV in the second, and that gain is counted. One that runs out of steps may have up to 50 meV left. The size correction (after Kumagai and Oba) uses a static permittivity of 7.0 to 13.4 by axis.", "The remaining notes are on the crystal's structure and ground state.", "Tb is calculated as trivalent, with its 4f electrons held in the core, so their moment and levels are left out. Its PAW file is pslibrary's, regenerated with an added f projector that was set by agreement with VASP.", "The gap in r²SCAN+rVV10 is usually too narrow, but the 4f levels that are left out, above all Pr's and Tb's, can really lie inside a wide gap, and make the real one narrower still."], "caution": "Some of these results are doubtful; see the notes after them.", "values": {"host_band_gap_eV": 3.95, "stable_charges": [2, 1, 0], "further_charges_may_be_stable": true, "transition_levels": [{"charges": "+2/+1", "above_valence_band_eV": 2.53, "below_conduction_band_eV": 1.42}, {"charges": "+1/0", "above_valence_band_eV": 3.37, "below_conduction_band_eV": 0.58}]}, "structure": {"cell": {"a": 4.037, "c": 21.801}, "sites": [["K", "3a", 0, 0, 0], ["Tb", "3b", 0, 0, 0.5], ["S", "6c", 0, 0, 0.2351]], "relaxed_in": "r²SCAN+rVV10", "starting_structure": "a measured one from the Crystallography Open Database"}, "ground_state": {"method": "r²SCAN+rVV10", "program": "our DFT code", "energy_above_hull_meV_per_atom": 0, "magnetic_order_without_4f_moments": "none"}, "notes_on_the_results": {"notes": ["VASP then ran DD-RSH-CAM on three of the defect's structures and on the perfect cell, with the atoms held. Those are the states that were stable in r²SCAN or might become so, and the hybrid hasn't tested any other charge. The valence-band top is the perfect cell's highest level, moved by r²SCAN's step from its k-point to the true top, and the gap of 3.9 eV is DD-RSH-CAM's by our DFT code. The 4f electrons of Tb are held in the core, so any band edge, level or trapping that they would bring is left out. DD-RSH-CAM's share of exact exchange falls from 100% at short range to 22% at long range, which is the inverse of the crystal's electronic permittivity, and is half way between at 0.4 Å.", "As the Fermi level rises through the gap, the defect's charge goes from +2 to +1, then 0. (+2/+1) lies 2.53 eV above the valence-band top and 1.42 eV below the conduction-band bottom. (+1/0) lies 3.37 eV above the valence-band top and 0.58 eV below the conduction-band bottom. No negative state was found to be stable in the gap.", "Counting from the valence-band top, the study from r²SCAN+rVV10's energies, in HSE06's gap of 3.2 eV, has (+2/+1) at 1.81 eV; (+1/0) at 2.80 eV. That puts (+2/+1) 1.38 eV and (+1/0) 0.40 eV below HSE06's conduction-band bottom.", "At a charge of +2, its 3 nearest Tb (at first 2.77 Å away) move about 0.3 Å outwards, and its 3 nearest K (at first 3.17 Å away) move about 0.1 Å outwards. At a charge of +1, with one unpaired electron and 68% of the atoms' spin on three Tb, its 3 nearest Tb (at first 2.77 Å away) move about 0.1 Å outwards, and its 3 nearest K (at first 3.17 Å away) move by under 0.05 Å on average. At a charge of 0, its 3 nearest Tb (at first 2.77 Å away) move by under 0.05 Å on average, and its 3 nearest K (at first 3.17 Å away) move about 0.05 Å inwards.", "No run was made at a negative charge, since the search stops where PBEsol shows no level of the defect's own for more electrons, so such a state isn't ruled out."]}, "run_times": {"this_property": ["Our DFT code, r²SCAN DFPT permittivity and Born charges with their ground state (4 atoms, 108 k-points, 256-point k-mesh for the field's response in a reduced basis, 400-point k-mesh for the sum of the electric susceptibility): 77 s on 4 vCPUs (AMD EPYC).", "Our DFT code, RPA@r²SCAN dielectric matrix at one q-point with its ground state (4 atoms, 4 k-points, 921 empty bands, 150 eV screening cutoff): 7 s on 16 vCPUs (Intel Xeon).", "Our DFT code, DD-RSH-CAM single point (4 atoms, 108 k-points): 13 s on 16 vCPUs (Intel Xeon).", "Our DFT code, r²SCAN single point, 2 runs (4 atoms): 6 s (108 k-points) and 8 s (400 k-points) on 4 vCPUs (AMD EPYC).", "Our DFT code, r²SCAN single point with band energies, 3 runs (4 atoms): from 5 s (108 k-points, bands at 8 k-points) to 7 s (196 k-points, bands at 4 k-points) on 4 vCPUs (AMD EPYC), summing to 19 s.", "Our DFT code, HSE06 single point (4 atoms, 108 k-points): 12 s on 16 vCPUs (AMD EPYC).", "Our DFT code, r²SCAN DFPT Γ-point phonons, permittivity and Born charges with their ground state (4 atoms, 108 k-points, 256-point k-mesh for the field's response in a reduced basis, 400-point k-mesh for the sum of the electric susceptibility): 2.7 min on 4 vCPUs (AMD EPYC).", "pydefect, finite-size charge corrections, 8 runs: 2 to 4 s each on 4 vCPUs, summing to 20 s.", "Its runs, timed or not, include those on the perfect crystal, and the semilocal search for the defect's structures."]}}